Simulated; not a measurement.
{"formula": "C14H22O8P2S2", "space_group": "P-1", "property": "spin–orbit splittings at the band edges", "method": {"name": "r²SCAN with spin–orbit coupling", "program": "dft", "known_error": "In our tests on 11 semiconductors with no atom heavier than tellurium, r²SCAN's split-off energies were typically 5% under the measured ones (in Carrier and Wei, arXiv:cond-mat/0403409), while its gaps are usually too narrow, and its spin splittings have had only one test against measurement (Sakano et al., arXiv:1205.3005)."}, "notes": ["The bands, and so the gap, were made self-consistent with spin–orbit coupling, with no atom moved.", "The crystal has an inversion, which with time reversal keeps every level twofold, so no band's spins are split.", "Coordinates of k are in the reciprocal axes of the conventional cell.", "The remaining notes are on the crystal's structure and ground state.", "In a crystal of molecules, the gap in r²SCAN+rVV10 was typically 35 to 45% narrower than by G₀W₀ in our tests."], "values": {"r²SCAN_gap_without_the_coupling_eV": 3.21, "r²SCAN_gap_with_the_coupling_eV": 3.21, "valence_top_at": "Γ", "conduction_bottom_at": "near k = (0.52, 0.19, 0.23)", "valence_spin_splitting_meV": 0, "valence_spin_splitting_coefficient_α_eV_Å": 0, "conduction_spin_splitting_meV": 0, "conduction_spin_splitting_coefficient_α_eV_Å": 0}, "structure": {"cell": {"a": 6.693, "b": 8.678, "c": 8.713, "alpha": 73.9, "beta": 72.38, "gamma": 76.18}, "sites": [["C", "2i", 0.0293, 0.0468, 0.0434], ["C", "2i", 0.107, 0.9293, 0.8005], ["C", "2i", 0.2182, 0.114, 0.9708], ["C", "2i", 0.2368, 0.6516, 0.171], ["C", "2i", 0.2919, -0.0054, 0.737], ["C", "2i", 0.3019, 0.4173, 0.4392], ["C", "2i", 0.3469, 0.0876, 0.8215], ["H", "2i", 0.0892, 0.6153, 0.1771], ["H", "2i", 0.2033, -0.0003, 0.4044], ["H", "2i", 0.1512, 0.38, 0.4554], ["H", "2i", 0.1783, 0.5683, 0.7894], ["H", "2i", 0.2124, 0.7289, 0.2571], ["H", "2i", 0.2616, 0.1886, 0.0324], ["H", "2i", 0.3074, 0.7119, 0.045], ["H", "2i", 0.2809, 0.5218, 0.4924], ["H", "2i", 0.3952, 0.9738, 0.6196], ["H", "2i", 0.4106, 0.3156, 0.4916], ["H", "2i", 0.4898, 0.1411, 0.7672], ["P", "2i", 0.0473, 0.8172, 0.6797], ["O", "2i", 0.0316, 0.64, 0.7803], ["O", "2i", 0.1863, 0.1157, 0.3352], ["O", "2i", 0.2101, 0.828, 0.5164], ["O", "2i", 0.3805, 0.4602, 0.7902], ["S", "2i", 0.4226, 0.4726, 0.2225]], "relaxed_in": "r²SCAN+rVV10", "starting_structure": "a measured one from the Crystallography Open Database"}, "ground_state": {"method": "r²SCAN+rVV10", "program": "dft", "energy_above_hull_meV_per_atom": 136, "magnetic_order": "none"}, "notes_on_the_results": {"notes": ["Without the coupling, neither edge is a threefold level that lies clear of the other bands, so no split-off energy is given.", "The remaining notes are on the crystal's structure and ground state.", "Its volume ends 6% smaller than in the measured structure from which it began. The calculation leaves out thermal and zero-point expansion."]}, "run_times": {"this_property": ["r²SCAN single point, 2 runs (48 atoms): 9 s (24 k-points) and 17 s (96 k-points) on 16 vCPUs (AMD EPYC).", "r²SCAN single point with band energies, 2 runs (48 atoms, 24 k-points): 12 s (bands at 37 k-points) and 15 s (bands at 93 k-points) on 16 vCPUs (AMD EPYC).", "r²SCAN+SOC single point with band energies (48 atoms, 24 k-points, with a search for the band edges over many further k-points): 40 s on 16 vCPUs (AMD EPYC).", "Together these used 25 vCPU-minutes."]}}